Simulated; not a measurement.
{"formula": "In2CrZr2S6", "space_group": "C2/m", "property": "refractive index and optical absorption", "method": {"name": "r²SCAN by independent particles, moved to HSE06's gap, without excitons, local fields, phonons or spin–orbit coupling", "program": "dft", "known_error": "We have no test on magnets, and in our tests on 54 other crystals with direct gaps over 1.2 eV, it missed the refractive index measured below the gap by 3% on average."}, "notes": ["Spin–orbit coupling, which is left out, may change the gap and this spectrum.", "HSE06 can open a false gap in a magnetic chalcogenide, pnictide or intermetallic compound of V, Cr, Fe, Co or Ni that is really a metal, or make a real gap far too wide: in one of our tests three times the measured one.", "The onsets share the error of HSE06's gap. In our tests on 44 magnetic insulators of 3d metals, HSE06 missed the measured gap, mostly an edge of absorption, by 0.7 eV on average, and was usually too wide.", "The remaining notes are on the crystal's structure and ground state.", "r²SCAN can choose the wrong magnetic order, or give one to a crystal that really has none."], "caution": "Some of these results are doubtful; see the notes after them.", "structure": {"cell": {"a": 6.346, "b": 11.029, "c": 7.746, "beta": 105.43}, "sites": [["In", "4g", 0, 0.1656, 0], ["Cr", "2c", 0, 0, 0.5], ["Zr", "4h", 0, 0.33, 0.5], ["S", "4i", 0.26, 0, 0.3156], ["S", "8j", 0.2359, 0.1672, 0.6986]], "relaxed_in": "r²SCAN", "starting_structure": "a calculated one from the Alexandria database"}, "values": {"refractive_index_at_long_wavelengths": 3.35, "electronic_permittivity": 11.2, "refractive_index_at_589_nm": 3.06, "refractive_index_at_589_nm_by_polarisation": {"along a": 2.74, "along b": 2.98, "perpendicular to the ab plane": 3.42}, "birefringence_at_long_wavelengths": 0.472, "birefringence_at_589_nm": 0.689, "abbe_number": null, "onset_of_direct_absorption_at_1_per_μm_eV": 1.02, "onset_above_band_gap_eV": 0.19, "onset_of_direct_absorption_at_10_per_μm_eV": 1.13, "direct_absorption_at_589_nm_per_μm": 6.4, "efficiency_of_an_ideal_solar_cell_0.5_μm_thick_by_direct_absorption_percent": 23.5}, "ground_state": {"method": "r²SCAN", "program": "dft", "energy_above_hull_meV_per_atom": 51, "magnetic_order": "antiferromagnetic"}, "notes_on_the_results": {"notes": ["Every transition is moved up by 0.78 eV, which makes the least direct gap 1.02 eV, as in HSE06. The band gap in HSE06 is 0.83 eV, and without phonons nothing is absorbed between the two.", "The transition across r²SCAN's least direct gap is weak: its Kane energy 2|p|²/m is 0.28 eV, as a mean over polarisations. That is summed over the 2 transitions within about 0.03 eV of the lowest. The first transition at that point whose mean Kane energy is 1 eV or more lies 1.49 eV higher.", "Some polarisation reaches 1 per μm at 1.02 eV, and at 1.11 eV all of them do, a spread of 0.09 eV. The first polarisation lies at 27° from a and the last at 34° from c, 81° apart.", "Up to 8 eV, the mean ε₂, smoothed, has peaks of 8.3 at 1.3 eV, 11 at 3.9 eV and 9.1 at 5.4 eV.", "Light of 589 nm lies above the direct gap, so the index there is the real part of a complex one, which we haven't tested and which can change fast with the wavelength. The mean index rises by 0.9986 from 656 to 486 nm, for an Abbe number of 2.1, which doesn't count, since the crystal absorbs at or near those wavelengths.", "Sunlight (AM1.5G) offers 52.7 mA/cm² above the band gap of 0.83 eV, of which a film 500 nm thick on a mirror, with no reflection at its front, absorbs 46.8 by direct transitions. With only the radiative loss of a perfect absorber with that gap, a film's efficiency would be 23.5%. That is as uncertain as the absorption near the edge.", "The shift exceeds the gap that it corrects, so the strength of the absorption near the edge is uncertain. Where that absorption is strong, the index is uncertain too, even at long wavelengths. In a magnet one shift for all transitions is crude, and those within an ion's own shell, which colour many such crystals, are missing.", "The remaining notes are on the crystal's structure and ground state.", "Calculated moments can open a gap as narrow as this crystal's in one that is really a metal, as r²SCAN's do in TaSe₂, though a real gap may also be wider."]}, "run_times": {"this_property": ["HSE06 single point with band energies (22 atoms, 18 k-points, bands at 9 k-points, spin-polarised): 1.7 min on 16 vCPUs (AMD EPYC).", "PBEsol+U single point, 2 runs (22 atoms, 9 k-points, spin-polarised): 11 to 19 s each on 4 vCPUs (AMD EPYC).", "PBEsol+U search for the lowest filling of the orbitals (22 atoms, 9 k-points, spin-polarised, light settings): 69 s on 4 vCPUs (AMD EPYC).", "HSE06 single point with band energies (22 atoms, 18 k-points, bands at 9 k-points, spin-polarised): 8.2 min on 32 vCPUs (AMD EPYC).", "r²SCAN single point with independent-particle optics, 2 runs (22 atoms, 192 k-points, spin-polarised): 70 s (1 k-point for the optics, 58 empty bands) and 79 min (126 empty bands) on 16 vCPUs (AMD EPYC).", "Together these used 26 vCPU-hours."]}}